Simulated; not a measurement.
{"formula": "Rb2Cu(H2P2O7)2·2H2O", "space_group": "P-1", "property": "magnetic ground state among collinear orders", "method": {"name": "r²SCAN+U (U = 3 eV on Cu)", "program": "dft", "known_error": "It can choose the wrong order, or give one to a crystal that really has none, and on three antiferromagnets of divalent Cu in our tests, r²SCAN with a U made the strongest coupling 1.3 to 1.9 times the measured one. Its competing phases and elements may have used one too. Put on one zero, their energies agreed within 0.13 meV per atom in nine of ten, but about one magnetic run in fifty ended in another state."}, "notes": ["The moments are spins alone, and a site's is that within a sphere whose radius is about 0.4 of its atom's shortest bond.", "A label such as O3 counts that element's sites, in the structure's order.", "In our tests on ten oxides and oxychlorides of divalent Cu, the gap in r²SCAN with a U missed measured ones by 0.4 eV on average, and was from 1.0 too narrow to 0.4 too wide."], "caution": "Some of these results are doubtful; see the notes after them.", "structure": {"cell": {"a": 6.891, "b": 7.447, "c": 7.807, "alpha": 83.43, "beta": 71.77, "gamma": 84.48}, "sites": [["Rb", "2i", 0.3922, 0.7745, 0.219], ["Cu", "1a", 0, 0, 0], ["H", "2i", 0.115, 0.317, 0.7669], ["H", "2i", 0.1303, 0.1856, 0.6201], ["H", "2i", 0.2467, 0.4566, 0.0305], ["H", "2i", 0.443, 0.2299, 0.3984], ["P", "2i", 0.1711, 0.2303, 0.2366], ["P", "2i", 0.249, 0.6895, 0.756], ["O", "2i", 0.0543, 0.2132, 0.7433], ["O", "2i", 0.0684, 0.7292, 0.6631], ["O", "2i", 0.1958, 0.1139, 0.0843], ["O", "2i", 0.2343, 0.8307, 0.8837], ["O", "2i", 0.2387, 0.4965, 0.8396], ["O", "2i", 0.2629, 0.4171, 0.1562], ["O", "2i", 0.2605, 0.1497, 0.3825], ["O", "2i", 0.4373, 0.7117, 0.5831]], "relaxed_in": "r²SCAN+U (U = 3 eV on Cu)", "starting_structure": "a calculated one from the Materials Project"}, "values": {"magnetic_order": "ferromagnetic", "kind_of_order_is_decided_in_this_method": false, "net_moment_μB_per_formula_unit": 1.0, "magnetisation_T": 0.031, "site_moments_μB": {"Cu": 0.79, "O3": 0.04, "O4": 0.03}}, "ground_state": {"method": "r²SCAN+U", "program": "dft", "energy_above_hull_meV_per_atom": 3}, "notes_on_the_results": {"notes": ["The lowest orders that were compared lie within 1 meV per magnetic atom of each other, so in this method the crystal would order only below about 10 K, if at all, unless other pairs of spins couple more strongly.", "The magnetic order is undecided, since the lowest states are too close to rank with confidence. One of them has opposed spins and no net moment, and the values are for another.", "This is the lowest state found from nine collinear starts. With the full k-points, and relaxed only where that promised a gain, the best other state, in which the share of Cu–Cu pairs that are opposed is all at 6.89 Å, none at 7.45 Å and none at 7.81 Å, lies within 0.1 meV per Cu of it.", "The electrons with a U may settle in several states, and this is the lowest that a search found in this cell."]}}